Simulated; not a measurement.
{"formula": "BaSi6ON8", "space_group": "Imm2", "property": "point defect", "of": {"defect": "Si vacancy", "site": ["Si", "4d", 0, 0.339, 0.4615]}, "method": {"name": "r²SCAN supercell at one k-point, searched from several starting structures in PBEsol, corrected for its size, and set against HSE06's band edges", "program": "VASP 6.6.1, with our DFT code for the band edges and the permittivity, and pydefect 0.10.1 for the correction", "known_error": "This sort of defect wasn't checked systematically, but donors' levels deeper than 0.1 eV were 0.4 eV from measured ones on average, and anion vacancies' 0.6 eV, and localised holes were up to 0.8 eV too deep; formation energies were 0.5 eV off for Schottky and Frenkel pairs, nearly all in halides, and a like calculation of neutral oxygen vacancies was 0.8 eV off."}, "notes": ["At a charge of −2 or above, the vacancy's holes can bond the anions around it in many ways. So further starting structures brought those anions together, or moved one towards the empty site. The most promising new structures, if any, were also relaxed in r²SCAN, and count where it finds them clearly lower. A still lower one isn't ruled out.", "The remaining notes are on the crystal's structure and ground state.", "The gap in r²SCAN is typically 20 to 30% too narrow, by our tests."], "caution": "Some of these results are doubtful; see the notes after them.", "values": {"host_band_gap_eV": 5.62, "stable_charges": null, "transition_levels": [{"charges": "-2/-3", "above_valence_band_eV": null, "below_conduction_band_eV": null}, {"charges": "-3/-4", "above_valence_band_eV": 2.91, "below_conduction_band_eV": 2.71, "kind": "hole localised at the defect"}], "formation_energy_with_fermi_level_at_valence_band_top_eV": {"+4": 6.09, "+3": 6.35, "+2": 6.66, "+1": 8.33, "-2": null, "-3": 15.23, "-4": 18.14}, "formation_energy_with_fermi_level_in_mid_gap_eV": 6.8, "growth_for_these_energies": {"favours_the_defect": "most", "chemical_potentials_from_elements_at_0_K_eV": {"Si": -1.71}, "in_equilibrium_with": ["N₂ gas at 1000 K and 1 bar", "solid BaSi₇N₁₀ from the Materials Project", "solid BaSi₂O₂N₂ from the Materials Project"]}, "opposite_growth": {"chemical_potentials_from_elements_at_0_K_eV": {"Si": 0.0}, "in_equilibrium_with": ["elemental Si"], "adds_to_formation_energy_eV": 1.71}, "unpaired_electrons": {"-3": 1, "-4": 0}, "capture_of_a_carrier": {"charge_before": -3, "captures": "electron", "zero_phonon_line_eV": 2.71, "relaxation_energy_eV": 0.88, "mean_phonon_energy_meV": 89, "huang_rhys_factor": null, "classical_barrier_to_nonradiative_capture_eV": 0.96, "emission_peak_if_radiative_eV": 1.83, "emission_width_at_300_K_eV": 0.68}}, "structure": {"cell": {"a": 8.12, "b": 9.717, "c": 4.841}, "sites": [["Ba", "2a", 0, 0, 0], ["Si", "4d", 0, 0.339, 0.4615], ["Si", "8e", 0.1959, 0.3406, 0.9653], ["O", "2b", 0, 0.5, 0.379], ["N", "4c", 0.2282, 0, 0.4356], ["N", "4d", 0, 0.3121, 0.8111], ["N", "8e", 0.1747, 0.2776, 0.3037]], "relaxed_in": "r²SCAN", "starting_structure": "a calculated one from the Materials Project"}, "ground_state": {"method": "r²SCAN", "program": "our DFT code", "energy_above_hull_meV_per_atom": 0, "magnetic_order": "none"}, "notes_on_the_results": {"notes": ["Charges from +4 to −4 were calculated, in a supercell of 64 atoms whose images lie 9.5 Å apart. There, at one mean-value k-point, away from Γ, VASP relaxed 67 defect structures with PBEsol, and then, with r²SCAN, the best at each charge that the defect held. A relaxation stops, often at its first step in the second functional, once it is predicted to gain under 4 meV more in the first or 8 meV in the second, and that gain is counted. One that runs out of steps may have up to 50 meV left. The size correction (after Kumagai and Oba) uses a static permittivity of 11.3 to 11.9 by axis. Of two sites it is on the one that is lowest at a charge of −4, by 0.64 eV in PBEsol. Its other charges were started only there, and on another site its levels may differ.", "Aligned by the mean electrostatic potential, HSE06's valence-band top lies 0.66 eV below r²SCAN's, and its conduction-band bottom 0.19 eV above r²SCAN's, whose gap is 4.77 eV with the supercell's settings. Unless it is said below, a deep level stays put while those edges move, so its depth changes by that edge's shift.", "At the level (−3/−4) the hole is localised on a single N (one with 1 Ba and 2 Si neighbours). Its energy is taken from the orbital that it empties, in the distorted cell with that orbital filled, since r²SCAN would spread it out, and moves with the valence-band top from r²SCAN to HSE06.", "At a charge of −4, its nearest O (at first 1.61 Å away) moves about 0.55 Å outwards, and its 3 nearest N (at first 1.72 Å away) move about 0.15 Å outwards. At a charge of +1, with one unpaired electron and 70% of the atoms' spin on one N, one N atom nearby moves 1.8 Å, into the empty site, and then has 2 N at 1.43 to 1.47 Å. At a charge of +2, one N atom nearby moves 1.8 Å, into the empty site, and then has 2 N at 1.31 to 1.35 Å. At a charge of +3, with one unpaired electron and 52% of the atoms' spin on one N, one N atom nearby moves 2.1 Å, into the empty site, and then has 1 O at 1.38 Å and 2 N at 1.38 Å. At a charge of +4, one N atom nearby moves 2.3 Å, into the empty site, and then has 2 N at 1.32 Å and 1 O at 1.35 Å. At a charge of −3 the defect has the localised hole. 68% of its orbital is on one N. The N's 2 bonds to Si, of 1.65 Å, lengthen by 0.07 Å, and its bond to Ba, of 2.85 Å, lengthens by 0.10 Å.", "At a charge of 0 it or the atoms near it can rearrange, but the best such structure that was found misses being stable by 0.21 eV where it comes nearest: one N atom nearby moves 1.8 Å, into the empty site, and then has 2 N at 1.32 to 1.36 Å.", "At a charge of −3 the defect can capture an electron from the conduction-band bottom, which frees 2.71 eV. The atoms then move, by 3.2 amu^½ Å in mass-weighted distance, and give 0.88 eV to phonons, so the emission peaks at 1.83 eV. Of that relaxation, 0.33 eV is the correction for the cell's size, mostly for the ions' polarisation beyond it. The motion and its forces are only those within the cell. By the forces that set off that motion, the phonons' mean energy is 89 meV, and so the Huang–Rhys factor is 9.8. That makes the band 0.66 eV wide at half its height in the cold, and 0.68 eV at 300 K. The two states' parabolas cross 0.96 eV up, which is the classical barrier to capture without light. Any error in HSE06's gap passes into these energies. Stiff modes rule the phonons' mean energy, and far softer ones the atoms' motion, so that Huang–Rhys factor can't be trusted. The electron is taken from its band's edge, though by this method it first traps itself in this crystal, by perhaps 0.47 eV, which would lower the zero-phonon line by as much. In our tests in GaN, this method's emission peaks were 0.15 to 0.9 eV too low.", "These further numbers aren't settled. States at a charge of −1 and −2 aren't counted, since this method can't put a further, loosely held hole on the same footing as the trapped first one. If they are counted, then by r²SCAN's own states, at +4, +3, +2, +1, 0, −1, −2, −3 and −4, without the trapped one, (+2/−1) lies 1.51 eV above the valence-band top, (−1/−2) lies 1.83 eV above the valence-band top and (−2/−3) lies 2.44 eV above the valence-band top.", "The closed shell at a charge of 0 came out unstable beside a stable open one, from whose structure it wasn't started. So a lower form or spin of it may have been missed, and its energy and levels aren't settled. By this method a hole also traps itself in the perfect crystal, by 0.46 eV, so no more than the rest of its depth binds it to the defect. Whether a charge more positive than −2 is stable isn't known, since that turns on an energy that this method can't give.", "These numbers aren't settled, and are only for information. The charges that came out stable are +4, +3, +2, +1, −3 and −4. With the Fermi level at the valence-band top, the formation energy came out at 10.27 eV at a charge of 0 and 14.98 eV or less at −2. A bound isn't a run's energy, but that of the next charge with a weakly bound carrier added. Counted from the valence-band top, the runs put the level (+4/+3) at 0.27 eV, the level (+3/+2) at 0.31 eV, the level (+2/+1) at 1.67 eV and the level (+1/−3) at 1.73 eV.", "N₂ and O₂ are taken as no richer than at 1000 K and 1 bar, and all else is at 0 K. With the Fermi level less than 1.09 eV below the conduction-band bottom its energy is below zero, so it would form until it had pushed the Fermi level back.", "The size correction reaches 3.8 eV, so the energy at a charge of −4 is less sure. At a charge of +3 and +4 it has in effect become N on Si's site beside a vacancy of N. No barrier to that change was calculated, so a plain vacancy may persist, with other levels. Only the nearest neighbours are listed, so longer bonds may be left out. HSE06 often makes so wide a gap too narrow, by a few tenths of an eV or, in the widest, by over 2 eV, so levels may lie further from one edge or both than is given, and one just inside the true gap may be missed. The edges' error also passes into the formation energies of charged states, and of those with a shallow or localised carrier."]}, "run_times": {"this_property": ["Our DFT code, r²SCAN single point (16 atoms, 45 k-points): 7 s on 4 vCPUs (AMD EPYC).", "Our DFT code, HSE06 single point with band energies (16 atoms, 32 k-points, bands at 3 k-points): 35 s on 16 vCPUs (AMD EPYC).", "Our DFT code, r²SCAN single point with band energies (16 atoms, 108 k-points, bands at 4 k-points): 18 s on 4 vCPUs (AMD EPYC).", "Our DFT code, r²SCAN DFPT Γ-point phonons, permittivity and Born charges with their ground state (16 atoms, 45 k-points, further k-points of its own for the field's response): 31 s on 16 vCPUs (AMD EPYC).", "pydefect, finite-size charge corrections, 74 runs: 1 to 5 s each on 4 vCPUs, summing to 3.1 min.", "Its runs, timed or not, include those on the perfect crystal, and any on an element, but not those behind its hull of competing phases."]}}